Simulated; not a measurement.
{"material": "amorphous Y₂O₃", "nominal_atomic_percent": {"O": 60.0, "Y": 40.0}, "how_its_cells_were_made": "The learned potential PET-MAD-S 1.6 cooled 6 melts of about 100 atoms (starting temperature 3400 to 4200 K) at 85 to 820 K/ps, with its pressure corrected to DFT's, to 45% of their starting temperature, and then to 300 K in a few ps. VASP, in r²SCAN+rVV10 without spin, then relaxed each glass's atoms and volume at 0 K. Springs kept the hot anions from pairing. So fast a quench leaves more disorder than a real glass has, and the composition may really crystallise or unmix.", "remarks": ["Some of these results are doubtful; see the notes after them."], "cells": 5, "density": {"method": "The volume that VASP's r²SCAN+rVV10 gave after the learned potential's quench.", "known_error": "It was 4% from the measured density (root mean square) in 45 oxide glasses and dense films.", "g_per_cm3": 5.06}, "thermal_conductivity": {"method": "Calculated by the harmonic theory of Allen and Feldman, in r²SCAN+rVV10 without spin, by our plane-wave PAW DFT code. That relaxed each cell's atoms again at its volume, to 0.003 eV/Å, and found its force constants by perturbation theory, at 500 eV and Γ. They were interpolated to 4×4×4 wavevectors, with the long-ranged forces of the Born charges. A mode's diffusivity sums its couplings to the others by the heat flux, and we gave that sum's delta function a Gaussian's standard deviation of 0.98 to 0.99 meV, which is four spacings of the lower half of the modes. The modes have Bose–Einstein statistics, and the structure is frozen at every temperature. Anharmonicity, the long free paths of sound waves, any electrons' heat and a film's interfaces are left out.", "known_error": "It usually reads low, and it failed its check on films. For about 55 bulk oxide glasses at room temperature, it gave a median 0.8 of the measured value, and 0.65 to 1.1 for eight in ten. About a quarter of those were measured as diffusivities, which we multiplied by our own heat capacities. For 19 oxide and nitride films the median was 0.8 too, but that range was 0.5 to 1.6, and it predicted the changes between one laboratory's films no better than assuming none. In–Zn and In–Ga–Zn oxides read 0.45 to 0.75, and no oxide of Hf or Zr could be checked. Other temperatures are nearly unchecked, and the cold values can be much lower still, as Si₃N₄'s was at 100 K.", "numerical_tests": "In tests on three to fourteen oxide cells each, other k-points, a higher cutoff or HSE06 moved the value at 300 K by under 2%. Twice the atoms moved Al₂O₃'s by 2%, and SiO₂'s by −1 ± 8%. VASP's force constants, with our own sum, agreed within 3% in two cells.", "at_300_k_w_per_m_k": 0.923, "its_standard_error_over_the_cells": 0.01, "by_cell_at_300_k_w_per_m_k": {"1": 0.911, "2": 0.923, "3": 0.912, "4": 0.906, "5": 0.965}, "thermal_diffusivity_at_300_k_mm2_per_s": 0.407, "by_temperature_w_per_m_k": {"100 K": 0.506, "150 K": 0.686, "200 K": 0.801, "250 K": 0.875, "300 K": 0.923, "400 K": 0.98, "500 K": 1.01, "600 K": 1.03}}, "minimum_thermal_conductivity": {"method": "Cahill and Pohl's formula, for comparison, with the speeds of sound from Voigt's averages of VASP's r²SCAN+rVV10 elastic constants. For those a learned potential proposed how the ions follow a strain.", "known_error": "For about 75 oxides and nitrides, the value at 300 K was a median 1.0 times the measured one, and 0.7 to 1.6 for eight in ten. Such cells' Young's moduli average about a fifth under the measured ones, so the speeds are probably a tenth low.", "longitudinal_and_transverse_speeds_km_per_s": [5.65, 2.96], "at_300_k_w_per_m_k": 0.94, "at_high_temperature_w_per_m_k": 1.1}, "thermodynamics": {"method": "Our harmonic sums over the same r²SCAN+rVV10 modes of our DFT code, at constant volume.", "known_error": "They weren't checked against measurements. They leave out anharmonicity, expansion, the glass transition and the configurational entropy.", "heat_capacity_j_per_g_k": {"100 K": 0.192, "150 K": 0.293, "200 K": 0.366, "250 K": 0.415, "300 K": 0.449, "400 K": 0.488, "500 K": 0.509, "600 K": 0.522}, "vibrational_entropy_at_300_k_j_per_k_and_mole_of_atoms": 21.6, "zero_point_energy_mev_per_atom": 58.0}, "vibrations": {"method": "Our sums over the same harmonic r²SCAN+rVV10 modes and Allen–Feldman diffusivities of our DFT code, with the cells pooled. A participation ratio is 1 where all atoms share a mode's energy equally.", "known_error": "They weren't checked against measurements. In four cells of various glasses, VASP's wavenumbers agreed within about 5 cm⁻¹ (root mean square). So small a cell describes the lowest band poorly, and overstates a localised mode's participation ratio.", "columns": ["per cent of the modes", "their mean diffusivity in mm²/s", "per cent of the conductivity at 300 K", "their mean participation ratio at Γ", "per cent of the infrared intensity at Γ, by the Born charges of every cell"], "by_wavenumber_per_cm": {"0 to 50": [1.4, 1.226, 5.0, 0.21, 0.1], "50 to 100": [6.8, 0.685, 13.9, 0.31, 1.1], "100 to 150": [10.9, 0.557, 17.9, 0.32, 2.1], "150 to 200": [10.6, 0.526, 15.9, 0.35, 3.7], "200 to 250": [10.1, 0.424, 11.8, 0.41, 8.0], "250 to 300": [10.3, 0.318, 8.6, 0.42, 16.9], "300 to 350": [9.6, 0.28, 6.7, 0.39, 25.4], "350 to 400": [9.9, 0.28, 6.5, 0.35, 17.9], "400 to 450": [9.3, 0.258, 5.2, 0.35, 13.0], "450 to 500": [6.8, 0.23, 3.1, 0.32, 6.4], "500 to 550": [4.1, 0.22, 1.6, 0.31, 1.8], "550 to 600": [5.2, 0.259, 2.2, 0.29, 1.7], "600 to 650": [3.9, 0.244, 1.4, 0.2, 1.4], "650 to 700": [1.0, 0.116, 0.2, 0.09, 0.4], "700 to 750": [0.1, 0.101, 0.0, 0.04, 0.1]}}, "dielectric_response": {"method": "Perturbation theory in r²SCAN+rVV10 by our DFT code, on a shifted 2×2×2 mesh, with the ions' part from the harmonic modes at Γ. One soft mode can dominate that part in a cell, so these are medians over every cell.", "known_error": "These weren't themselves checked against measurements. In 356 oxide cells both constants were a median 2% above those of a method in VASP, whose static constant erred by about 25% against measured oxides. That one was 1.6 to 1.8 times too high for five of nine films with much La or Zr, and only 0.4 to 0.6 of the four highest measured constants, those of Nb₂O₅, SrTa₂O₆, LaLuO₃ and a bismuth borate.", "electronic_dielectric_constant": 3.89, "static_dielectric_constant": 17.5, "mean_born_charges_e": {"O": -2.44, "Y": 3.66}}, "notes_on_the_results": {"remarks": ["3 of the 6 melts showed Bragg peaks at first, and ended amorphous only when cooled again, faster.", "1 of the 6 melts ended with crystallites or stacked layers, and is left out."]}, "run_times": ["r²SCAN+rVV10 relaxation, perturbation theory with a field and Allen–Feldman sums in our DFT code, 5 runs (100 atoms): 550 to 687 s each on 16 vCPUs (AMD EPYC)."]}